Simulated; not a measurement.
{"formula": "BaSn2", "space_group": "P-3m1", "property": "surface energy and work function", "of": {"face": "(0 0 0 1)", "termination": "half a plane of Ba, with Sn at 2.23 Å beneath it as cut"}, "method": {"name": "r²SCAN on a slab", "program": "dft", "known_error": "In our r²SCAN tests, work functions were 0.2 eV too low on average and up to 0.7 (37 faces of 16 crystals), and five elements' mean surface energies within 21% of measurement; compounds' are untested."}, "notes": ["The surface stress is rough: in our test on one face of a metal, it went from 0.8 to 1.9 N/m with the mesh and the thickness.", "The cut leaves half of one plane on each side, and a face that ends in a whole plane can have very different values.", "The cut breaks 15.6 Ba–Sn (3.52 Å) bonds per nm², for the two new faces together.", "The slab is bare and stoichiometric. A learned potential (PET-OMat) chose its cut and starting positions, from which r²SCAN relaxed it. A reconstruction may have been missed, and no other thickness was tried.", "The values leave out spin–orbit coupling."], "caution": "The crystal's structure or ground state is in some doubt; see the notes after the results.", "values": {"surface_energy_J_per_m2": 0.67, "work_function_eV": 1.52, "tensile_surface_stress_averaged_over_directions_N_per_m": 0.2, "outer_atoms_move_out_from_slab_middle_A": {"Ba": -0.49}}, "structure": {"cell": {"a": 4.705, "c": 5.623}, "sites": [["Ba", "1a", 0, 0, 0], ["Sn", "2d", "1/3", "2/3", 0.3972]], "relaxed_in": "r²SCAN", "starting_structure": "a measured one from the Crystallography Open Database", "slab": {"atoms": 18, "thickness_A": 16.9, "surface_cell": {"a": 4.71, "b": 8.15, "gamma": 90.0}}}, "ground_state": {"method": "r²SCAN", "program": "dft", "energy_above_hull_meV_per_atom": 0, "magnetic_order": "none"}, "notes_on_the_results": {"notes": ["The remaining notes are on the crystal's structure and ground state.", "The ground state's bands, in r²SCAN, touch or overlap only slightly, and that functional can close a real gap."]}, "run_times": {"this_property": ["The learned potential PET-OMat, first guess at the structure, which DFT may not use (3 atoms): 8 s on 4 vCPUs (Intel Xeon).", "The learned potential PET-OMat, screening and relaxations of candidate slabs, 3 runs (at most 128 atoms): from 22 s (1 face) to 1.9 min (12 faces) on 16 vCPUs, summing to 2.7 min.", "r²SCAN relaxation in a fixed cell, 3 runs (cell with vacuum): from 26 s (15 atoms, 64 k-points, 5 steps) to 32 s (18 atoms, 40 k-points, 6 steps) on 16 vCPUs (AMD EPYC), summing to 89 s.", "r²SCAN single point, 4 runs: from 18 s (6 atoms, 1,008 k-points) to 27 s (15 atoms, 144 k-points, cell with vacuum) on 16 vCPUs (AMD EPYC), summing to 92 s.", "r²SCAN single point, 2 runs (3 atoms, 2,880 k-points): 67 to 69 s each on 4 vCPUs (AMD EPYC).", "Together these used 1.7 vCPU-hours.", "These runs were for 3 cuts of its faces together."]}}